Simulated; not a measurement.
{"property": "core-level binding energies and their shifts (XPS)", "surface": "bare Cu(111)", "species": "SiMe(NMe2)3 (tris(dimethylamino)(methyl)silane), adsorbed whole. 2 of its N are each bonded to 1 Cu of the surface.", "structure_from": "r²SCAN+rVV10 in our DFT code relaxed it, after a search with a learned potential. It's the lowest structure found in which the adsorbate stays whole, and its reactions, which may lead lower, weren't searched for. In that functional it lies at -1.00 eV from the clean slab and the free adsorbate.", "series": ["Core levels after adsorption of SiMe(NMe2)3 on the metals, nitrides and oxides that meet in selective deposition, changing the surface"], "slab": "The slab was cut from the bulk crystal, with 4 atomic layers. The lowest 2 are held at the bulk's places. Here its cell has 64 Cu, Si, 7 C, 21 H and 3 N in all, on 0.88 nm², which makes 1.14 of the added species per nm².", "definition": "A binding energy is the energy that takes one electron out of that atom's core shell, with the other electrons relaxed and the nuclei held, as in the main line of an X-ray photoelectron spectrum (XPS). It counts from the Fermi level. For a shift from a gas, the clean face's work function is added. A shift is this line less the other, so that a positive one is a higher binding energy. Its initial-state part is the change in the depth of the shell's Kohn–Sham level without a hole, and its final-state part is the rest, which is negative where the hole is better screened. Satellites, multiplets and vibrations are left out.", "method": "Plane-wave PAW DFT in VASP 6.6.1, in r²SCAN, RPBE and PBEsol, all on that one structure, with a cutoff of 450 eV, real-space projectors, Gaussian smearing of 0.15 eV, a shifted 4×4 mesh, and the Coulomb kernel cut off across the vacuum. The PAW files are Cu, Si_GW, C, H and N_GW. Each energy is the difference of two self-consistent total energies, with and without the hole (ΔSCF). The hole is spherical and has no spin, and the rest of the core is frozen. The runs have no spin. The electron goes to the Fermi level. Our own classical correction, for a charge and its mirror image with the calculated dipole, takes out the repulsion of the hole's periodic images. Charges are Bader's, from critic2, and count the hole's own. They're only a rough guide to a shift, since a hole makes its atom's basin swell, and the border between two atoms of one element moves easily. So a species' gain of Bader electrons overstates what the hole draws from the slab, most of all where its atom is bonded to the surface. A bond here is a distance within about 0.4 Å of the sum of two covalent radii.", "scale": "The calculation gives only differences, so each functional is made to match one measured line of each element, which no shift depends on: Si 2p3/2 at 107.1 eV in SiH4 gas (our estimate from the 107.3 eV that Ozaki et al., 2016 give for Si 2p, which we take for the doublet's centre); N 1s at 405.52 eV in NH3 gas (as given by Jana and Herbert, 2023); C 1s at 290.84 eV in CH4 gas (as given by Wang and Chong, 2025); Cu 2p3/2 at 932.7 eV from the Fermi level in copper (as given by the X-Ray Data Booklet).", "known_errors": "Our lab check was on faces of metals, clean and with atoms or small molecules. r²SCAN missed 19 measured shifts of the substrate's own top atoms by 0.07 eV on average, or 20% of their mean size (RPBE by 0.06 eV and PBEsol by 0.06 eV), and by 0.1 at most, and had the right sign in 15 of the 15 of 0.2 eV or more. It missed 34 binding energies by 0.20 eV on average, or 0.05% (RPBE by 0.26 eV and PBEsol by 0.27 eV), and by 0.7 at most. In a change of those from one species or surface to another it missed by 0.29 eV, or 23% of the changes' mean size. That met our own marks. It had no case like this one, with such a species on this sort of substrate, so these values' errors may be larger. On the molecules by which we chose the PAW files, r²SCAN's shifts differed on average from those of all-electron PySCF, whose whole core relaxes, by 0.18 eV for Si (7%; 6 molecules; 0.11 eV in the final-state part alone), 0.04 eV for N (1%; 8 molecules; 0.02 eV in the final-state part alone), 0.05 eV for C (1%; 10 molecules; 0.03 eV in the final-state part alone) and 0.09 eV for Cu (16%; 3 molecules; 0.10 eV in the final-state part alone). In tests on Al, Cu or Ru, a line moved by 0.02 eV on average and 0.07 at most with the holes twice as far apart, at the same coverage (6 holes, in PBEsol); by 0.01 eV on average and 0.02 at most with a finer k-mesh (6 holes, in PBEsol); by 0.04 eV on average and 0.14 at most with a cutoff of 600 eV and exact projectors (6 holes, in r²SCAN). At the top of a tall species the holes' distance moved one by 0.11 eV. No thicker slab of a metal was tested. No shift of a surface species from a free molecule was checked against measurements, and such a one also has the error of the face's vacuum level. The lines are for this coverage, and include the field of the species in the other cells. In three PBEsol tests outside metals, a quarter of the coverage moved a line by 0.14 to 0.37 eV, or 14 to 27% of the species' change to the vacuum level. A line also depends on its structure: bonds 0.02 Å shorter moved one molecule's Hf 4f by 0.22 eV.", "substrate": {"about": "Its own lines are of a hole in a supercell of 64 atoms of the bulk crystal, at the slab's calculated lattice. The scales' crystals have lattices of their own, so even a pure metal's line can differ a little from the one that sets its scale.", "binding_energy_eV": {"Cu 2p3/2": {"r²SCAN": 932.8, "RPBE": 932.81, "PBEsol": 932.81}}, "clean_face's_work_function_eV": {"r²SCAN": 4.85, "RPBE": 4.61, "PBEsol": 4.92}, "work_function_with_the_species_in_r²SCAN_eV": 2.85}, "lines": [{"line": "Si 2p3/2", "atom": "Si1", "which_is": "Si in SiMe(NMe2)3, bonded to 3 N and C", "atoms_like_it_with_itself": 1, "bond_lengths_ang": {"N": [1.73, 1.78, 1.78], "C": [1.85]}, "height_over_the_clean_face's_outermost_heavy_atom_ang": 3.3, "doubt": "With a hole in every cell the work function is under 2 eV, so the species probably draws too many electrons. In one such test, putting the holes twice as far apart cut those by 30%, and the line by 0.11 eV.", "binding_energy_eV": {"r²SCAN": 102.08, "RPBE": 102.04, "PBEsol": 101.89}, "shifts": [{"from": "free SiMe(NMe2)3's Si bonded to 3 N and C", "eV": {"r²SCAN": 0.89, "RPBE": 0.7, "PBEsol": 0.83}, "initial-state_part_in_r²SCAN_eV": 2.55, "final-state_part_in_r²SCAN_eV": -1.66}], "in_r²SCAN": {"bader_charge_without_and_with_the_hole_e": [2.98, 2.59], "species'_gain_of_bader_electrons_with_the_hole": 0.43, "correction_for_the_hole's_images_already_included_eV": -0.12}}, {"line": "N 1s", "atom": "N2", "which_is": "N in SiMe(NMe2)3, bonded to 2 C and Si, and to Cu of the surface", "atoms_like_it_with_itself": 2, "bond_lengths_ang": {"C": [1.48, 1.48], "Si": [1.78], "surface Cu": [2.34]}, "height_over_the_clean_face's_outermost_heavy_atom_ang": 2.5, "doubt": "With a hole in every cell the work function is under 2 eV, so the species probably draws too many electrons. In one such test, putting the holes twice as far apart cut those by 30%, and the line by 0.11 eV.", "binding_energy_eV": {"r²SCAN": 399.37, "RPBE": 399.38, "PBEsol": 399.41}, "shifts": [{"from": "free SiMe(NMe2)3's N bonded to 2 C and Si", "eV": {"r²SCAN": 0.61, "RPBE": 0.43, "PBEsol": 0.57}, "initial-state_part_in_r²SCAN_eV": 2.78, "final-state_part_in_r²SCAN_eV": -2.17}], "in_r²SCAN": {"bader_charge_without_and_with_the_hole_e": [-1.46, -1.31], "species'_gain_of_bader_electrons_with_the_hole": 0.4, "correction_for_the_hole's_images_already_included_eV": -0.07}}, {"line": "C 1s", "atom": "C3", "which_is": "C in SiMe(NMe2)3, bonded to 3 H and N", "atoms_like_it_with_itself": 6, "bond_lengths_ang": {"H": [1.09, 1.1, 1.1], "N": [1.48]}, "height_over_the_clean_face's_outermost_heavy_atom_ang": 2.9, "doubt": "With a hole in every cell the work function is under 2 eV, so the species probably draws too many electrons. In one such test, putting the holes twice as far apart cut those by 30%, and the line by 0.11 eV.", "binding_energy_eV": {"r²SCAN": 285.89, "RPBE": 285.86, "PBEsol": 285.74}, "shifts": [{"from": "free SiMe(NMe2)3's C bonded to 3 H and N", "eV": {"r²SCAN": -0.32, "RPBE": -0.52, "PBEsol": -0.38}, "initial-state_part_in_r²SCAN_eV": 1.86, "final-state_part_in_r²SCAN_eV": -2.18}], "in_r²SCAN": {"bader_charge_without_and_with_the_hole_e": [0.28, -0.82], "species'_gain_of_bader_electrons_with_the_hole": 0.43, "range_of_the_like_atoms'_initial-state_shifts_from_this_one_eV": [0.0, 0.24], "correction_for_the_hole's_images_already_included_eV": -0.05}}, {"line": "N 1s", "atom": "N4", "which_is": "N in SiMe(NMe2)3, bonded to 2 C and Si", "atoms_like_it_with_itself": 1, "bond_lengths_ang": {"C": [1.45, 1.45], "Si": [1.73]}, "height_over_the_clean_face's_outermost_heavy_atom_ang": 5.0, "doubt": "With a hole in every cell the work function is under 2 eV, so the species probably draws too many electrons. In one such test, putting the holes twice as far apart cut those by 30%, and the line by 0.11 eV. The hole draws much of an electron from the slab, although it lies over 4 Å above the surface. That state may be weak in a spectrum, whose main line would then lie higher.", "binding_energy_eV": {"r²SCAN": 399.96, "RPBE": 399.82, "PBEsol": 399.91}, "shifts": [{"from": "free SiMe(NMe2)3's N bonded to 2 C and Si", "eV": {"r²SCAN": 1.2, "RPBE": 0.87, "PBEsol": 1.06}, "initial-state_part_in_r²SCAN_eV": 2.28, "final-state_part_in_r²SCAN_eV": -1.08}], "in_r²SCAN": {"bader_charge_without_and_with_the_hole_e": [-1.56, -1.32], "species'_gain_of_bader_electrons_with_the_hole": 0.59, "correction_for_the_hole's_images_already_included_eV": -0.1}}, {"line": "C 1s", "atom": "C5", "which_is": "C in SiMe(NMe2)3, bonded to 3 H and Si", "atoms_like_it_with_itself": 1, "bond_lengths_ang": {"H": [1.09, 1.09, 1.1], "Si": [1.85]}, "height_over_the_clean_face's_outermost_heavy_atom_ang": 3.2, "doubt": "With a hole in every cell the work function is under 2 eV, so the species probably draws too many electrons. In one such test, putting the holes twice as far apart cut those by 30%, and the line by 0.11 eV.", "binding_energy_eV": {"r²SCAN": 284.71, "RPBE": 284.72, "PBEsol": 284.65}, "shifts": [{"from": "free SiMe(NMe2)3's C bonded to 3 H and Si", "eV": {"r²SCAN": 0.07, "RPBE": -0.14, "PBEsol": 0.02}, "initial-state_part_in_r²SCAN_eV": 2.01, "final-state_part_in_r²SCAN_eV": -1.94}], "in_r²SCAN": {"bader_charge_without_and_with_the_hole_e": [-0.78, -1.47], "species'_gain_of_bader_electrons_with_the_hole": 0.43, "correction_for_the_hole's_images_already_included_eV": -0.09}}, {"line": "Cu 2p3/2", "atom": "Cu6", "which_is": "surface Cu bonded to 9 Cu, and to N of the species", "atoms_like_it_with_itself": 2, "bond_lengths_ang": {"Cu": "2.54 to 2.64", "species N": [2.33]}, "height_over_the_clean_face's_outermost_heavy_atom_ang": 0.2, "binding_energy_eV": {"r²SCAN": 932.44, "RPBE": 932.44, "PBEsol": 932.43}, "shifts": [{"from": "the substrate's own line", "eV": {"r²SCAN": -0.36, "RPBE": -0.37, "PBEsol": -0.38}, "initial-state_part_in_r²SCAN_eV": -0.4, "final-state_part_in_r²SCAN_eV": 0.04}], "in_r²SCAN": {"bader_charge_without_and_with_the_hole_e": [0.12, 0.61], "correction_for_the_hole's_images_already_included_eV": 0.0}}], "agreement_of_the_functionals": {"shifts_whose_sign_they_agree_on": 5, "shifts_whose_sign_they_disagree_on": 0, "other_shifts_within_0.1_eV_of_zero_in_one_or_more": 1, "their_mean_span": "0.18 eV, or 32% of the shifts' mean size"}, "clean_face's_top_atoms'_binding_energies_in_r²SCAN_eV": ["Cu bonded to 9 Cu, 0.0 Å deep: 932.48", "Cu bonded to 12 Cu, 2.0 Å deep: 932.77"], "structure": {"about": "In Å, with z along the outward normal. The atoms with lines are numbered, and the rest of the species and the slab's nearest atoms follow.", "cell_ang": [[10.07, 0.0, 0.0], [-5.035, 8.721, 0.0], [0.0, 0.0, 23.0]], "atoms": ["Si1 0.00 0.00 0.00", "N2 -1.44 0.67 -0.80", "C3 2.61 -0.26 -0.44", "N4 0.02 0.41 1.68", "C5 -0.05 -1.85 -0.11", "Cu6 1.28 0.56 -3.13", "H -0.10 -2.19 -1.15", "H -0.93 -2.25 0.40", "H 0.83 -2.31 0.33", "C -2.63 -0.14 -0.42", "C -1.77 2.07 -0.46", "H -3.52 0.30 -0.88", "H -2.54 -1.16 -0.80", "H -2.77 -0.16 0.67", "H -2.64 2.39 -1.04", "H -0.95 2.74 -0.71", "H -2.03 2.17 0.61", "C 0.04 1.75 2.24", "C 0.03 -0.57 2.75", "H -0.84 1.92 2.88", "H 0.93 1.90 2.87", "H 0.04 2.52 1.47", "H 0.02 -1.59 2.36", "H 0.92 -0.46 3.38", "H -0.85 -0.46 3.40", "N 1.47 0.61 -0.81", "C 1.86 1.98 -0.45", "H 2.75 -0.30 0.65", "H 3.52 0.14 -0.89", "H 2.47 -1.27 -0.83", "H 2.12 2.06 0.62", "H 2.75 2.27 -1.03", "H 1.08 2.70 -0.69", "Cu 0.01 -1.63 -3.37", "Cu -1.26 0.56 -3.14", "Cu 2.52 -5.95 -3.38", "Cu 2.54 2.76 -3.38", "Cu 6.28 0.56 -3.38", "Cu 3.81 0.56 -3.38", "Cu 2.54 -1.64 -3.38", "Cu 0.01 2.78 -3.37", "Cu 0.02 1.26 -5.29", "Cu 2.52 7.09 -3.37", "Cu 2.51 1.27 -5.34", "Cu 1.28 -0.88 -5.34", "Cu 3.79 4.92 -3.35", "Cu 1.27 -3.80 -3.35", "Cu 0.01 -5.98 -3.35", "Cu 0.01 7.10 -3.36", "Cu 3.79 -3.79 -3.35", "Cu 1.27 4.93 -3.34"]}, "run_times": ["the ground state of a slab in VASP, in PBEsol and then RPBE and then r²SCAN (96 atoms): 1,826 s on 16 vCPUs (Intel Xeon).", "a core hole of a slab in VASP, in PBEsol and then RPBE and then r²SCAN, 6 runs (96 atoms): 1,799 to 2,780 s each on 16 vCPUs (AMD EPYC, Intel Xeon)."]}